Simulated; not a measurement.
{"formula": "SrMg2Rh", "space_group": "Cmcm", "property": "orbital make-up of the electronic states", "method": {"name": "r²SCAN, with Löwdin's projections of the states", "program": "our DFT code", "known_error": "In our tests on 61 crystals, our DFT code and VASP agreed within 0.05 eV on a centre and 1 point on a share nine times in ten, but another choice of orbitals often changes a share by 10 to 60% of itself, and typically moves a centre by 0.1 eV, or by 0.3 for an early metal's d and 0.7 for a metal's p."}, "notes": ["Our DFT code projects the states on free atoms' orbitals, made orthogonal by Löwdin's method, and our own script averages over energy, so counts and shares are approximate.", "A shell's centre is the mean energy of the middle 80% of its filled states, over all its element's atoms, and its marks are the means around their 10% and 90% points. Its count includes its share of the bonds, so a formally empty shell has one too.", "Energies are from the Fermi level, and states are counted down to −12 eV. A shell may have gaps between its marks, so its centre is a mean and needn't be a level. Weight in a distant band can pull a mark far out, and the centre too.", "Densities of states are of both spins, and are converged to about 5%, except beside narrow peaks and in dips. Those at the Fermi level are averaged over about 0.1 eV, so beside a steep edge they take in its tail.", "The empty d shell of Sr is projected on for the shares, and not for the counts.", "The d shell of Sr is wide enough to take in part of the neighbours' states, so its weight at the Fermi level can be too high."], "caution": "Some of these results are doubtful; see the notes after them.", "values": {"filled_shells": {"Rh 4d": {"electrons_per_atom": 9.1, "centre_eV": -1.87, "lower_mark_eV": -2.7, "upper_mark_eV": -1.2}}, "states_at_the_fermi_level_per_eV_per_atom": 0.48, "mean_states_per_eV_per_atom_in_ranges_from_the_fermi_level": {"−1.5 to 0 eV": 0.55, "−0.3 to 0 eV": 0.5, "0 to 0.3 eV": 0.46, "0 to 1.5 eV": 0.56}, "shares_at_the_fermi_level_percent": {"Sr 4d": 30, "Rh 4d": 21, "the rest": 49}, "states_at_the_fermi_level_per_eV_per_atom_of_its_element": {"Sr 4d": 0.57, "Rh 4d": 0.4}}, "structure": {"cell": {"a": 4.334, "b": 11.247, "c": 8.034}, "sites": [["Sr", "4c", 0, 0.0522, 0.25], ["Mg", "8f", 0, 0.3283, 0.0632], ["Rh", "4c", 0, 0.7699, 0.25]], "relaxed_in": "r²SCAN", "starting_structure": "a calculated one from the Open Quantum Materials Database"}, "ground_state": {"method": "r²SCAN", "program": "our DFT code", "energy_above_hull_meV_per_atom": 0, "magnetic_order": "none"}, "notes_on_the_results": {"notes": ["Within 1.5 eV of the Fermi level the density of states, per eV and atom and averaged over about 0.1 eV, is highest (1.88) at the lower end of that range. Within 1.5 eV of the Fermi level it is lowest (0.35) at −0.65 eV.", "The rest of the states lies in shells that aren't named, such as most elements' outer s, or in no orbital, as between the atoms. At the Fermi level it is so large that the named shells are a poor description. Most metals' empty p shells aren't projected on, so their neighbours' counts and shares take in part of that weight."]}, "run_times": {"this_property": ["Our DFT code, r²SCAN single point with density of states, 2 runs (8 atoms, 405 k-points, 2,048-point k-mesh for the density of states): 24 to 26 s each on 16 vCPUs (AMD EPYC).", "Of these, the runs added for the analysis of the shells (methods run: r²SCAN) used 6.9 vCPU-minutes.", "Of these, the runs added for the analysis of the Fermi level (methods run: r²SCAN) used 6.4 vCPU-minutes.", "A calculation may also rest on runs that weren't added for it."]}}